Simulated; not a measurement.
{"formula": "C10H12O4N2", "space_group": "P-1", "property": "relaxed structure and formation energy", "method": {"name": "r²SCAN+rVV10", "program": "dft", "known_error": "On molecular and organic crystals with hydrogen in our tests, none with a Hubbard U, it put 14 formation energies 0.1 eV per atom below their measured enthalpies, and made volumes 5% too small, on average. Its competing phases and elements may have used any of our builds. Put on one zero, their energies agreed within 0.13 meV per atom in nine of ten, but about one magnetic run in fifty ended in another state."}, "notes": ["The hull is built from a list of measured and predicted phases of these elements, in the same method. Most of those were relaxed by a learned potential and then loosely by DFT, which in a few left the potential's cell as it was.", "The formation energy leaves out zero-point energy, which matters with so much hydrogen, and in our tests those of compounds rich in N–H bonds lay 0.06 to 0.19 eV per atom below their measured enthalpies.", "The cohesive energy is relative to free atoms, and not to free molecules.", "An organic compound can lie far above the hull and still keep, since its bonds change only over high barriers.", "A label such as C1 counts that element's sites, in the structure's order.", "The formation energy is relative to graphite, H₂ molecules, O₂ molecules and N₂ molecules.", "Our list of phases has no other structure of this formula, so none was compared.", "In a crystal of molecules, the gap in r²SCAN+rVV10 was typically 35 to 45% narrower than by G₀W₀ in our tests."], "structure": {"cell": {"a": 4.862, "b": 6.234, "c": 7.993, "alpha": 82.6, "beta": 80.4, "gamma": 89.22}, "sites": [["C", "2i", 0.0203, 0.1946, 0.1224], ["C", "2i", 0.0732, 0.2978, 0.5784], ["C", "2i", 0.16, 0.5936, 0.3489], ["C", "2i", 0.1617, 0.0838, 0.66], ["C", "2i", 0.2327, 0.3936, 0.4267], ["H", "2i", 0.2292, -0.0246, 0.5638], ["H", "2i", 0.2367, 0.4287, 0.9586], ["H", "2i", 0.2844, 0.6655, 0.2303], ["H", "2i", 0.334, 0.1024, 0.7293], ["H", "2i", 0.4155, 0.3122, 0.3678], ["H", "2i", 0.4384, 0.2297, 0.0514], ["O", "2i", 0.0724, 0.013, 0.2218], ["O", "2i", 0.215, 0.7283, 0.8743], ["N", "2i", 0.2509, 0.2757, 0.0192]], "relaxed_in": "r²SCAN+rVV10", "before_relaxation": {"source": "a measured one from the Crystallography Open Database", "space_group": "P-1", "cell": {"a": 4.954, "b": 6.419, "c": 8.418, "alpha": 79.29, "beta": 79.35, "gamma": 88.64}, "sites": [["C", "2i", 0.0223, 0.1939, 0.1248], ["C", "2i", 0.0727, 0.301, 0.5801], ["C", "2i", 0.1516, 0.5921, 0.3506], ["C", "2i", 0.1611, 0.0901, 0.6646], ["C", "2i", 0.2228, 0.3955, 0.4297], ["H", "2i", 0.2339, 0.0037, 0.5838], ["H", "2i", 0.24, 0.414, 0.969], ["H", "2i", 0.2555, 0.6532, 0.2496], ["H", "2i", 0.3041, 0.1106, 0.7251], ["H", "2i", 0.3738, 0.3259, 0.3811], ["H", "2i", 0.412, 0.235, 0.053], ["O", "2i", 0.0723, 0.0141, 0.2247], ["O", "2i", 0.2069, 0.7346, 0.8767], ["N", "2i", 0.2519, 0.2787, 0.0286]]}}, "values": {"formation_energy_eV_per_atom": -0.389, "energy_above_hull_meV_per_atom": 154, "cohesive_energy_eV_per_atom": 4.89, "band_gap_eV": 4.4, "gap_is_direct": false, "least_direct_gap_eV": 4.41, "density_g_per_cm3": 1.57, "volume_Å3_per_atom": 8.46, "magnetic_order": "none", "dimensions_of_bonding": 0, "is_polar": false, "nearest_neighbours_Å": {"H–N": 1.02, "C–H": 1.08, "C–O": 1.23, "C–C": 1.39}, "neighbours": {"C1": "2 O at 1.23 and 1.34 Å and 1 N at 1.34 Å", "C2": "3 C (2 at 1.39 and 1 at 1.50 Å)", "C3 and C5": "1 H at 1.08 to 1.09 Å and 2 C at 1.39 Å (C–C–C 121°)", "C4": "2 H at 1.09 and 1.10 Å (108° apart), 1 O at 1.44 Å and 1 C at 1.50 Å (O–C–C 108°)", "H1, H3, H4 and H5": "1 C at 1.08 to 1.10 Å", "H2 and H6": "1 N at 1.02 Å, facing 1 O at 1.91 Å (N–H···O 155 to 172°)", "O1": "2 C at 1.34 and 1.44 Å (116° apart)", "O2": "1 C at 1.23 Å", "N": "2 H at 1.02 Å (117° apart) and 1 C at 1.34 Å"}, "lowest_mixture_of_other_formulas": [{"formula": "C", "share_of_atoms": 0.339}, {"formula": "(NH4)2CO3·H2O", "space_group": "Pnma", "share_of_atoms": 0.304, "formation_energy_eV_per_atom": -0.855, "structure_is_from": "OQMD"}, {"formula": "NH3·H2O", "space_group": "Pbca", "share_of_atoms": 0.25, "formation_energy_eV_per_atom": -0.675}, {"formula": "H2O", "space_group": "R-3", "share_of_atoms": 0.107, "formation_energy_eV_per_atom": -1.067, "structure_is_from": "the Materials Project"}], "energy_above_that_mixture_meV_per_atom": 154}, "measured": ["Measured at 294 K: a = 4.954 Å, b = 6.419 Å, c = 8.418 Å, α = 79.29°, β = 79.35° and γ = 88.64° (Li, Acta Crystallographica E, 2012; COD 2234344). The relaxed volume is 8.4% smaller. In the measured cell, the relaxed fractional coordinates put every atom but H within 0.09 Å of its measured place, and every H within 0.28 Å. A measured place of H is often rough, above all where it was found with X-rays, which hardly see H and put it too near the atom that it is bonded to.", "Measured: volume 9.23 Å³/atom (294 K, diffraction)."], "notes_on_the_results": {"notes": ["DFT reaches this structure both by itself and after a learned potential has taken the relaxation's first steps. No distortion of lower symmetry was looked for, except any that an order of spins or orbitals brings, so the crystal may be unstable against one.", "Its volume ends 8% smaller than in the measured structure from which it began. The calculation leaves out thermal and zero-point expansion.", "The strongest bonds, judged by their lengths, form separate C₁₀H₁₂O₄N₂ groups, and the shortest contact between those is H–O at 1.91 Å. Between atoms other than H it is O–N at 2.86 Å.", "No moments survive from a start with parallel spins.", "The band gap is indirect, from the zone-boundary point k = (0.5, 0, 0.5) to a point near k = (0.36, 0.09, 0.28). At their nearest, the two edges' k-points lie 0.26 Å⁻¹ apart. The least direct gap lies at the zone-boundary point k = (0.5, 0, 0.5). Here k is in the reciprocal axes of the conventional cell."]}, "run_times": {"relaxation_and_ground_state": ["The learned potential PET-MAD, first guess at the structure, which DFT may not use (28 atoms): 17 s on 4 vCPUs (Intel Xeon).", "r²SCAN+rVV10 single point, 2 runs (28 atoms, 40 k-points, spin-polarised): 5 to 7 s each on 16 vCPUs (AMD EPYC).", "r²SCAN+rVV10 relaxation, 5 runs (28 atoms): from 7 s (40 k-points, 2 steps) to 22 s (40 k-points, 16 steps) on 16 vCPUs (AMD EPYC), summing to 71 s.", "r²SCAN+rVV10 single point with band energies, 3 runs (28 atoms, 40 k-points): from 6 s (bands at 15 k-points) to 7 s (bands at 22 k-points) on 16 vCPUs (AMD EPYC), summing to 20 s.", "Together these used 29 vCPU-minutes."]}}